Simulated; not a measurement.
{"formula": "Sr(OH)2", "space_group": "Pnma", "property": "relaxed structure and ground state", "method": {"name": "PBE", "program": "dft", "in_general": "The crystal is relaxed with density functional theory in a plane-wave PAW code, using PBE, a GGA functional, with spin. DFT starts from a learned potential's guess (PET-MAD or PET-OMat) where that lies near the starting structure, and from the starting structure too where the guess goes far. A few collinear magnetic orders are tried wherever a moment survives, and the relaxation keeps the starting symmetry unless such an order lowers it. All this is at 0 K, for perfectly ordered crystals, without zero-point energy, spin–orbit coupling, a Hubbard U or long-range dispersion forces."}, "values": {"volume_Å3_per_atom": 12.12, "density_g_per_cm3": 3.33, "formation_energy_eV_per_atom": -1.836, "band_gap_eV": 4.05, "least_direct_gap_eV": 4.21, "magnetic_order": "none"}, "structure": {"cell": {"a": 10.068, "b": 3.961, "c": 6.076}, "sites": [["Sr", "4c", 0.1584, 0.25, 0.0988], ["O", "4c", 0.3683, 0.25, 0.869], ["O", "4c", 0.3969, 0.25, 0.348], ["H", "4c", 0.4061, 0.25, 0.1873], ["H", "4c", 0.4648, 0.25, 0.872]], "relaxed_in": "PBE", "starting_structure": "a calculated one from the Materials Project", "before_relaxation": {"space_group": "Pnma", "cell": {"a": 9.838, "b": 3.913, "c": 6.011}, "sites": [["Sr", "4c", 0.1595, 0.25, 0.1024], ["O", "4c", 0.3752, 0.25, 0.8731], ["O", "4c", 0.3937, 0.25, 0.3457], ["H", "4c", 0.4079, 0.25, 0.1849], ["H", "4c", 0.4735, 0.25, 0.8713]]}}, "notes_on_the_results": {"notes": ["Relaxed Sr(OH)₂: space group Pnma, 20 atoms in the primitive cell, 12.12 Å³ per atom, 3.33 g/cm³", "Neighbours: Sr has 7 O at 2.53 to 2.84 Å. O1 has 1 H at 0.97 Å and 3 Sr (1 at 2.53 and 2 at 2.59 Å). O2 has 1 H at 0.98 Å and 4 Sr (2 at 2.56, 1 at 2.65 and 1 at 2.84 Å). H1 has 1 O at 0.98 Å, and faces 1 O at 1.97 Å (O–H···O 163°). H2 has 1 O at 0.97 Å, and faces 2 O at 2.77 Å (O–H···O 120°, beyond van der Waals contact). The shortest Sr–Sr distance is 3.94 Å.", "Formation energy: −1.836 eV per atom, from fcc Sr (space group Fm-3m), O₂ molecules and H₂ molecules.", "Magnetism: no moments survive from a start with parallel spins.", "Band gap (PBE): 4.05 eV, indirect, from the zone-boundary point k = (0, 0, 0.5) to Γ. The least direct gap is 4.21 eV, at Γ. Here k is in the reciprocal axes of the conventional cell."]}, "run_times": {"this_calculation": ["PBE single point, 2 runs (20 atoms): 5 s (40 k-points, spin-polarised) and 6 s (150 k-points) on 4 vCPUs (AMD EPYC).", "PBE relaxation (20 atoms, 40 k-points, 9 steps): 9 s on 4 vCPUs (AMD EPYC).", "PBE single point with band energies (20 atoms, 40 k-points, bands at 78 k-points): 4 s on 16 vCPUs (AMD EPYC).", "PBE single point with band energies, 2 runs (20 atoms, 40 k-points): 5 s (bands at 15 k-points) and 5 s (bands at 7 k-points) on 4 vCPUs (AMD EPYC).", "Together these used 3.1 vCPU-minutes."]}}